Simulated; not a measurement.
{"formula": "Mn7SiO12", "space_group": "I4_1/acd", "property": "phonon spectrum", "method": {"name": "harmonic phonons by finite displacements in r²SCAN+U", "program": "The DFT code for the forces and phonopy 4.13 for the interpolation, with our own scripts for the force constants and sums", "known_error": "In our tests of r²SCAN on magnetic insulators, mostly with a U, the highest optical frequency at Γ, without any longitudinal shift, was typically 1% from the measured one and at worst 35% (17 crystals), and the entropy, which lacks the spins' part, up to 22% too low (4)."}, "notes": ["The force constants are from frozen waves at 3 distinct wavevectors, on a superlattice that is at least 13 Å across.", "The LO–TO splitting is from Born charges and ε∞ found by perturbation theory with PBEsol+U, on the crystal as relaxed in PBEsol+U, with a U of 3.9 eV on Mn, so the longitudinal modes and the highest frequency are less sure than the rest.", "The optical frequencies at Γ are without the shift of the longitudinal modes.", "The sums over the modes are given whether or not the crystal survives to each temperature, and leave out anharmonicity, thermal expansion and the spins' part.", "An instability between the calculated wavevectors could be missed, as could a weak one to a uniform strain.", "The Debye temperature is that of a Debye spectrum with the same mean frequency, and can lie far from the usual one, which rests on the sound waves.", "The dispersion's lines are in the reciprocal axes of the conventional cell, and run from Γ up to the wave that doubles the primitive cell. A point with * is interpolated, which is least sure for the lowest branches, and can make a real mode imaginary. At ζ = 0 the longitudinal modes have their shift for that direction. Only the lowest and the highest modes are listed, and … stands for the rest.", "Wavevectors q are in the reciprocal axes of the conventional cell.", "The remaining notes are on the crystal's structure and ground state.", "In our tests on oxides of divalent Mn or Ni, the gap in r²SCAN with a U was mostly too narrow, by up to 1.8 eV.", "r²SCAN+U can choose the wrong magnetic order, or give one to a crystal that really has none."], "structure": {"origin_choice": 2, "cell": {"a": 9.469, "c": 18.76}, "sites": [["Mn", "8b", 0, 0.25, 0.125], ["Mn", "16c", 0, 0, 0], ["Mn", "16e", 0.0344, 0, 0.25], ["Mn", "16f", 0.2326, 0.4826, 0.125], ["Si", "8a", 0, 0.25, 0.375], ["O", "32g", 0.0791, 0.1351, 0.9249], ["O", "32g", 0.1049, 0.1022, 0.6953], ["O", "32g", 0.144, 0.0738, 0.057]], "relaxed_in": "r²SCAN+U (U = 1.7 eV on Mn)", "starting_structure": "a measured one from the Crystallography Open Database"}, "values": {"has_imaginary_modes": false, "highest_frequency_cm-1": 960, "optical_frequencies_at_gamma_cm-1": [81, 81, 81, 81, 117, 120, 120, 120, 122, 122, 127, 130, 132, 140, 142, 142, 144, 149, 151, 151, 154, 160, 162, 162, 163, 163, 167, 167, 168, 168, 168, 173, 173, 177, 177, 186, 187, 187, 189, 189, 194, 194, 195, 199, 205, 205, 211, 213, 213, 215, 216, 222, 225, 225, 225, 226, 226, 226, 228, 234, 234, 238, 238, 243, 246, 246, 246, 246, 247, 247, 248, 248, 248, 248, 257, 263, 263, 263, 264, 267, 269, 271, 273, 278, 278, 278, 278, 279, 279, 282, 286, 286, 288, 288, 297, 299, 301, 308, 308, 309, 311, 311, 318, 318, 318, 319, 325, 328, 328, 332, 335, 335, 337, 343, 347, 347, 347, 351, 352, 353, 353, 362, 364, 368, 368, 371, 373, 373, 374, 374, 375, 389, 389, 391, 391, 391, 394, 394, 395, 403, 413, 418, 422, 428, 428, 431, 438, 442, 442, 442, 443, 444, 445, 446, 446, 446, 447, 449, 453, 455, 455, 455, 455, 457, 468, 471, 476, 476, 476, 482, 482, 492, 493, 494, 494, 494, 503, 503, 516, 519, 525, 525, 525, 532, 532, 534, 534, 539, 543, 543, 545, 552, 552, 552, 552, 561, 569, 578, 578, 581, 585, 585, 592, 592, 600, 606, 609, 609, 621, 635, 635, 648, 649, 666, 666, 667, 669, 678, 678, 682, 692, 894, 896, 903, 904, 939, 939, 943, 943, 944, 945, 948, 948, 949, 949, 949, 952], "highest_longitudinal_frequency_at_gamma_cm-1": 960, "frequencies_at_zone_boundary_cm-1": {"q = (0, 0, 1)": [54, 54, 74, 74, 81, 81, 95, 95, 103, 103, 126, 126, 126, 126, 133, 133, 145, 145, 146, 146, 149, 149, 162, 162, 167, 167, 167, 167, 170, 170, 172, 172, 172, 172, 178, 178, 178, 178, 178, 178, 186, 186, 187, 187, 196, 196, 201, 201, 202, 202, 202, 202, 211, 211, 218, 218, 222, 222, 230, 230, 233, 233, 234, 234, 235, 235, 235, 235, 237, 237, 244, 244, 246, 246, 246, 246, 251, 251, 251, 251, 260, 260, 262, 262, 266, 266, 274, 274, 289, 289, 289, 289, 294, 294, 297, 297, 298, 298, 309, 309, 310, 310, 313, 313, 315, 315, 319, 319, 323, 323, 329, 329, 331, 331, 334, 334, 334, 334, 347, 347, 351, 351, 358, 358, 361, 361, 365, 365, 369, 369, 378, 378, 387, 387, 388, 388, 401, 401, 408, 408, 408, 408, 416, 416, 417, 417, 424, 424, 427, 427, 431, 431, 433, 433, 434, 434, 439, 439, 449, 449, 452, 452, 456, 456, 461, 461, 462, 462, 475, 475, 480, 480, 483, 483, 492, 492, 500, 500, 505, 505, 512, 512, 513, 513, 518, 518, 526, 526, 533, 533, 545, 545, 551, 551, 552, 552, 567, 567, 569, 569, 571, 571, 580, 580, 582, 582, 589, 589, 621, 621, 635, 635, 643, 643, 655, 655, 667, 667, 674, 674, 675, 675, 684, 684, 899, 899, 900, 900, 940, 940, 941, 941, 946, 946, 946, 946, 952, 952, 958, 958], "q = (1/2, 1/2, 0)": [74, 74, 81, 81, 92, 92, 103, 103, 115, 115, 116, 116, 118, 118, 119, 119, 136, 136, 141, 141, 144, 144, 154, 154, 165, 165, 167, 167, 169, 169, 171, 171, 173, 173, 180, 180, 184, 184, 185, 185, 190, 190, 192, 192, 195, 195, 197, 197, 199, 199, 205, 205, 211, 211, 215, 215, 220, 220, 225, 225, 229, 229, 229, 229, 234, 234, 237, 237, 241, 241, 244, 244, 246, 246, 249, 249, 254, 254, 258, 258, 265, 265, 266, 266, 268, 268, 272, 272, 276, 276, 282, 282, 289, 289, 297, 297, 304, 304, 305, 305, 309, 309, 314, 314, 314, 314, 322, 322, 325, 325, 333, 333, 334, 334, 337, 337, 338, 338, 346, 346, 352, 352, 356, 356, 360, 360, 367, 367, 368, 368, 373, 373, 374, 374, 379, 379, 401, 401, 408, 408, 408, 408, 416, 416, 420, 420, 422, 422, 426, 426, 430, 430, 431, 431, 443, 443, 447, 447, 448, 448, 450, 450, 453, 453, 466, 466, 472, 472, 473, 473, 488, 488, 491, 491, 495, 495, 495, 495, 502, 502, 512, 512, 516, 516, 520, 520, 533, 533, 534, 534, 540, 540, 542, 542, 561, 561, 561, 561, 571, 571, 572, 572, 582, 582, 589, 589, 589, 589, 611, 611, 631, 631, 638, 638, 644, 644, 668, 668, 673, 673, 674, 674, 688, 688, 899, 899, 899, 899, 941, 941, 941, 941, 945, 945, 948, 948, 952, 952, 956, 956]}, "dispersion_cm-1": {"(ζ, 0, 0)": {"ζ = 0": [0, 0, 0, 81, 81, 81, 85, 117, 120, 120, 120, 122, 122, 127, 130, 132, 140, 142, 142, 144, 149, 151, 151, "…", 948, 948, 949, 949, 952, 960], "ζ = 1/2*": [55, 62, 76, 78, 84, 84, 99, 100, 104, 105, 125, 128, 131, 133, 133, "…", 948, 948, 952, 953, 956], "ζ = 1": [54, 54, 74, 74, 81, 81, 95, 95, 103, 103, 126, 126, 126, 126, 133, 133, 145, 145, 146, 146, 149, 149, 162, 162, 167, 167, 167, 167, 170, 170, "…", 941, 941, 946, 946, 946, 946, 952, 952, 958, 958]}, "(ζ, ζ, 0)": {"ζ = 0": [0, 0, 0, 81, 81, 81, 85, 117, 120, 120, 120, 122, 122, 127, 130, 132, 140, 142, 142, 144, 149, 151, 151, "…", 948, 948, 949, 949, 952, 960], "ζ = 1/4*": [48, 48, 79, 79, 80, 80, 92, 110, 113, 118, 123, 124, 125, 126, 127, "…", 948, 950, 951, 952, 959], "ζ = 1/2": [74, 74, 81, 81, 92, 92, 103, 103, 115, 115, 116, 116, 118, 118, 119, 119, 136, 136, 141, 141, 144, 144, 154, 154, 165, 165, 167, 167, 169, 169, "…", 941, 941, 945, 945, 948, 948, 952, 952, 956, 956]}, "(0, 0, ζ)": {"ζ = 0": [0, 0, 0, 81, 81, 81, 81, 117, 120, 120, 120, 122, 122, 127, 130, 132, 140, 142, 142, 145, 149, 151, 151, 160, "…", 948, 948, 949, 949, 949, 952, 959], "ζ = 1/2*": [34, 34, 72, 73, 73, 88, 88, 102, 102, 105, 117, 121, 129, 132, 132, 142, 142, 142, 146, 147, 152, "…", 946, 946, 948, 951, 951, 954, 959], "ζ = 1": [54, 54, 74, 74, 81, 81, 95, 95, 103, 103, 126, 126, 126, 126, 133, 133, 145, 145, 146, 146, 149, 149, 162, 162, 167, 167, 167, 167, 170, 170, "…", 941, 941, 946, 946, 946, 946, 952, 952, 958, 958]}}, "density_of_states": {"bin_width_cm-1": 50, "percent_of_modes": [0, 3, 6, 11, 11, 9, 10, 7, 9, 7, 7, 6, 3, 3, 0, 0, 0, 1, 4, 2]}, "mean_frequency_cm-1": 388, "mean_frequency_by_element_cm-1": {"Mn": 257, "Si": 595, "O": 447}, "debye_temperature_of_the_mean_frequency_K": 745, "widest_gap_cm-1": 202, "branch_groups": [{"branches": 208, "range_cm-1": [0, 600], "kinetic_energy_percent": {"O": 57, "Mn": 39}}, {"branches": 8, "range_cm-1": [606, 657], "kinetic_energy_percent": {"O": 87, "Mn": 12}}, {"branches": 8, "range_cm-1": [666, 692], "kinetic_energy_percent": {"O": 89, "Mn": 10}}, {"branches": 4, "range_cm-1": [894, 904], "kinetic_energy_percent": {"O": 99}}, {"branches": 12, "range_cm-1": [939, 960], "kinetic_energy_percent": {"O": 61, "Si": 39}}], "zero_point_energy_meV_per_atom": 72.2, "vibrational_free_energy_meV_per_atom": {"50 K": 72, "100 K": 71, "200 K": 64, "298 K": 50, "600 K": -28, "1000 K": -187}, "vibrational_entropy_J_per_K_mol_atoms": {"50 K": 0.7, "100 K": 3.3, "200 K": 10.5, "298 K": 17.1, "600 K": 31.7, "1000 K": 43.8}, "isochoric_heat_capacity_J_per_K_mol_atoms": {"50 K": 1.8, "100 K": 6.5, "200 K": 14.3, "298 K": 18.5, "600 K": 22.9, "1000 K": 24.1}, "isochoric_specific_heat_at_298_K_J_per_g_K": 0.612, "mean_on_site_force_constant_N_per_m": {"Mn": 269, "Si": 740, "O": 227}, "rms_displacement_along_one_axis_at_298_K_Å": {"Mn": 0.07, "Si": 0.059, "O": 0.078}, "rms_displacement_along_one_axis_at_0_K_Å": {"Mn": 0.039, "Si": 0.039, "O": 0.055}, "rms_displacement_by_axis_at_298_K_Å": {"Mn": {"c": 0.063, "perpendicular to c": 0.073}, "Si": {"c": 0.059, "perpendicular to c": 0.059}, "O": {"c": 0.077, "perpendicular to c": 0.078}}}, "measured": ["The measured heat capacity is 19.04 J/(K·mol of atoms), at 298 K (assessed by Robie and Hemingway, U.S. Geological Survey Bulletin 2131, 1995).", "The measured standard entropy is 20.82 J/(K·mol of atoms), at 298 K (assessed by Robie and Hemingway, U.S. Geological Survey Bulletin 2131, 1995).", "A measured heat capacity is at constant pressure, and so tends to lie above one at constant volume. It also includes any share of the spins and of the conduction electrons.", "A measured entropy includes any share of the spins and of the conduction electrons, and what expansion adds, which a value at a fixed volume leaves out.", "Measured: heat capacity 380.79 J/(mol K), or 19.04 J/(K·mol of atoms) (braunite, 298 K).", "Measured: heat capacity 380.79 J/(mol K) (braunite, 298 K).", "Measured: standard entropy 416.4 J/(mol K) (braunite, powder, 298 K, adiabatic calorimetry).", "Measured: standard entropy 416.4 J/(mol K), or 20.82 J/(K·mol of atoms) (braunite, powder, 298 K, adiabatic calorimetry)."], "ground_state": {"method": "r²SCAN+U", "program": "dft", "energy_above_hull_meV_per_atom": 0, "magnetic_order": "ferromagnetic"}, "notes_on_the_results": {"notes": ["The zone's boundary is listed only where a wave doubles the cell. The softest mode there has 76% of its kinetic energy on Mn and 21% on O, and moves the atoms mostly perpendicular to c. Mn moves furthest.", "The forces are those of its calculated ferromagnetic order at 0 K."]}, "run_times": {"this_property": ["r²SCAN+U single point, 37 runs (80 atoms, 108 k-points, spin-polarised): 1.7 to 21 min each on 16 vCPUs, summing to 7.4 h.", "r²SCAN+U single point, 48 runs (160 atoms, 54 k-points, spin-polarised): 7.5 to 28 min each on 32 vCPUs, summing to 14 h.", "PBEsol+U single point, 4 runs (80 atoms, spin-polarised): from 59 s (16 k-points) to 1.7 min (75 k-points) on 4 vCPUs, summing to 5.5 min.", "PBEsol+U search for the lowest filling of the orbitals (80 atoms, 9 k-points, spin-polarised, light settings): 2.5 min on 4 vCPUs (AMD EPYC).", "PBEsol+U relaxation (80 atoms, 3×3×3 k-mesh, spin-polarised, 7 steps): 2.8 min on 4 vCPUs (Intel Xeon 6975P-C).", "PBEsol+U single point with band energies, 2 runs (80 atoms, 75 k-points, spin-polarised): 6 s (bands at 25 k-points) and 7 s (bands at 42 k-points) on one H100 GPU.", "PBEsol+U single point with band energies (80 atoms, 75 k-points, bands at 17 k-points, spin-polarised): 3.3 min on 4 vCPUs (AMD EPYC 9R45).", "PBEsol+U DFPT permittivity and Born charges with their ground state (80 atoms, 75 k-points, further k-points of its own for the field's response, spin-polarised): 21 s on one H100 GPU.", "phonopy, phonon spectrum and thermal properties from given force constants (80 atoms): 33 s on 4 vCPUs (AMD EPYC).", "phonopy, phonon density of states from given force constants (80 atoms): 12 s on 4 vCPUs (AMD EPYC).", "phonopy, phonon dispersion from given force constants (80 atoms): 4 s on 4 vCPUs (AMD EPYC).", "Together these used 577 vCPU-hours and 34 s of an H100."]}}